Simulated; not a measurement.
{"formula": "TiInBi", "space_group": "Fddd", "property": "magnetic ground state among collinear orders", "method": {"name": "r²SCAN", "program": "dft", "known_error": "On metals with no moment on V to Ni or in an f shell in our tests, it told rightly whether a magnet has a net moment or is an antiferromagnet in 4 of 7, gave moments to 7 of 18 that have no magnetic order, and made weak magnets' moments several times too large. Its competing phases and elements may have used any of our builds. Put on one zero, their energies agreed within 0.13 meV per atom in nine of ten, but about one magnetic run in fifty ended in another state."}, "notes": ["The moments are spins alone, and a site's is that within a sphere whose radius is about 0.4 of its atom's shortest bond.", "The values with spin–orbit coupling rest on a further run, with no atom moved and the spins started along c. All the others leave it out."], "caution": "Some of these results are doubtful; see the notes after them.", "values": {"magnetic_order": "antiferromagnetic", "kind_of_order_is_decided_in_this_method": false, "net_moment_μB_per_formula_unit": 0.0, "site_moments_μB": {"Ti": [0.44, -0.44]}, "with_spin_orbit": {"sizes_of_spin_moments_μB": {"Ti": 0.39}}, "without_it_on_the_same_k_points": {"sizes_of_spin_moments_μB": {"Ti": 0.41}}, "list_of_orders": [{"order": "the ground state's order (spins opposed in none of the Ti–Ti pairs at 2.91 Å and all at 4.95 Å)", "energy_meV_per_magnetic_atom": -0.3}, {"order": "parallel spins (0.3 μB on Ti)", "energy_meV_per_magnetic_atom": 0}, {"order": "parallel spins (0.4 μB on only half of the Ti)", "energy_meV_per_magnetic_atom": 0.9}, {"order": "spins opposed in all of the Ti–Ti pairs at 2.91 Å and none at 4.95 Å (0.3 μB on Ti)", "energy_meV_per_magnetic_atom": 1.2}]}, "structure": {"origin_choice": 2, "cell": {"a": 5.839, "b": 10.066, "c": 19.449}, "sites": [["Ti", "16g", 0.125, 0.125, 0.2524], ["In", "16g", 0.125, 0.125, 0.5289], ["Bi", "16f", 0.125, 0.2925, 0.125]], "relaxed_in": "r²SCAN", "starting_structure": "a calculated one from the Alexandria database"}, "ground_state": {"method": "r²SCAN", "program": "dft", "energy_above_hull_meV_per_atom": 91}, "notes_on_the_results": {"notes": ["By their coarse meshes of k-points, the list's energies can be several meV off.", "The magnetic order is undecided, since the lowest states are too close to rank with confidence. One of them has a net moment of 0.5 μB per formula unit, and the values are for another. Spins are parallel out to 2.91 Å, and opposed in all of the Ti–Ti pairs at 4.95 Å and in none at 5.05 Å. The spins form alternating (001) layers, 4.9 Å apart. DFT often gives a metal weak moments that the real one lacks, so this one's may not be real.", "This is the lowest state found from 11 collinear starts. The list's distances and energies, per Ti, are from rougher runs with fewer k-points, on the structure relaxed from parallel spins. With the full k-points, and relaxed only where that promised a gain, this state lies 0.9 meV per Ti below parallel spins. Relaxing this order promised next to no gain, so its structure is the one to which the parallel start relaxed. The list leaves out further states, from +2.3 up."]}}